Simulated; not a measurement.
{"formula": "InAl3P4", "space_group": "P-43m", "property": "point defect", "of": {"defect": "interstitial Al"}, "method": {"name": "HSE06 supercell at one k-point, with the atoms relaxed from where r²SCAN left them after a search in PBEsol, and corrected for its size, with r²SCAN's changes of energy in a larger supercell of 96 atoms", "program": "VASP 6.6.1, with our DFT code for the band gap and the permittivities, and pydefect 0.10.1 for the correction", "known_error": "This sort of defect wasn't checked systematically, but donors' levels deeper than 0.1 eV were 0.3 eV from measured ones on average, and anion vacancies' 0.5 eV; those tests had no larger supercell and no relaxation in the hybrid."}, "notes": ["Each charge's spin was chosen in PBEsol, at a k-point that splits degenerate levels, so a higher one may be the true one. Only its likeliest places were calculated, so a lower one may have been missed. Only the nearest neighbours are listed, so longer bonds may be left out.", "The remaining notes are on the crystal's structure and ground state.", "The gap in r²SCAN is typically 20 to 30% too narrow, by our tests."], "caution": "Some of these results are doubtful; see the notes after them.", "values": {"host_band_gap_eV": 2.41, "stable_charges": [3, 2, 1, 0], "further_charges_may_be_stable": true, "transition_levels": [{"charges": "+3/+2", "above_valence_band_eV": 1.24, "below_conduction_band_eV": 1.16}, {"charges": "+2/+1", "above_valence_band_eV": 1.72, "below_conduction_band_eV": 0.69}, {"charges": "+1/0", "above_valence_band_eV": 2.33, "below_conduction_band_eV": 0.08, "kind": "shallow donor"}], "capture_of_a_carrier": {"charge_before": 2, "captures": "hole", "zero_phonon_line_eV": 1.24, "relaxation_energy_eV": 0.12, "mean_phonon_energy_meV": null, "huang_rhys_factor": null, "classical_barrier_to_nonradiative_capture_eV": null, "emission_peak_if_radiative_eV": 1.12, "emission_width_at_300_K_eV": 0.19}}, "structure": {"cell": {"a": 5.58}, "sites": [["In", "1a", 0, 0, 0], ["Al", "3c", 0, 0.5, 0.5], ["P", "4e", 0.261, 0.261, 0.261]], "relaxed_in": "r²SCAN", "starting_structure": "an ordered model of a disordered alloy, made by putting other elements into a structure from the Materials Project or the Crystallography Open Database and relaxing it with the learned potential PET-OMat"}, "ground_state": {"method": "r²SCAN", "program": "our DFT code", "energy_above_hull_meV_per_atom": 12, "magnetic_order": "none"}, "notes_on_the_results": {"notes": ["Charges from +3 to +1 were calculated, in a supercell of 48 atoms whose images lie 9.7 Å apart. There, at one mean-value k-point, away from Γ, VASP relaxed 13 defect structures with PBEsol, and then, with r²SCAN, the best at each charge that the defect held. A relaxation stops, often at its first step in the second functional, once it is predicted to gain under 4 meV more in the first or 8 meV in the second, and that gain is counted. One that runs out of steps may have up to 50 meV left. The size correction (after Kumagai and Oba) uses a static permittivity of 10.2.", "VASP then relaxed the perfect cell and three of the defect's structures in HSE06, on the same lattice. The perfect cell's atoms moved by up to 0.01 Å, which gained 0.00 eV, and the defect's structures were given the same moves beforehand. The valence-band top is the perfect cell's highest level, moved by r²SCAN's step from its k-point to the true top, and the gap of 2.4 eV is HSE06's by our DFT code.", "With r²SCAN, VASP also relaxed the states that are stable or nearly so in a larger supercell, of 96 atoms whose images lie 13.7 Å apart, and corrected them likewise. That changed their energies by −0.04 eV at +3, −0.11 eV at +2 and −0.06 eV at +1. HSE06 wasn't run in that cell, and its energies at those charges are given the same changes.", "As the Fermi level rises through the gap, the defect's charge goes from +3 to +2, then +1, then 0. (+3/+2) lies 1.24 eV above the valence-band top and 1.16 eV below the conduction-band bottom. (+2/+1) lies 1.72 eV above the valence-band top and 0.69 eV below the conduction-band bottom. (+1/0) is shallow: no supercell had that charge, and a hydrogen-like model with a calculated band mass of 0.6 free-electron masses binds it by roughly 0.078 eV. No negative state was found to be stable in the gap.", "Counting from the valence-band top, the study from r²SCAN's energies, in the same gap, has (+3/+2) at 1.26 eV; (+2/+1) at 1.81 eV; (+1/0) shallow, about 0.078 eV from the conduction-band bottom by a hydrogen-like model.", "At a charge of +3, it has 4 P at 2.34 Å. At a charge of +2, with one unpaired electron, it has 4 P at 2.35 Å. At a charge of +1, it has 3 Al at 2.65 Å, 6 P at 2.68 to 2.84 Å and 1 In at 2.69 Å.", "The defect's own relaxation in HSE06 gained 0.01 eV at +3, 0.01 eV at +2 and 0.01 eV at +1.", "At a charge of +2 the defect can capture a hole from the valence-band top, which frees 1.24 eV. The atoms then move, by 0.8 amu^½ Å in mass-weighted distance, and give 0.12 eV to phonons, so the emission peaks at 1.12 eV. Of that relaxation, 0.08 eV is the correction for the cell's size, mostly for the ions' polarisation beyond it. The motion and its forces are only those within the cell. They relax too little within the cell for the phonons' energy to be told from noise, but by a classical estimate the band is 0.19 eV wide at half its height at 300 K. As it came, that energy is 45 meV, for a Huang–Rhys factor of 2.7, which is only for information. The two states' parabolas cross 2.6 eV up, which is the classical barrier to capture without light. Any error in HSE06's gap passes into these energies. With so little relaxation the barrier can't be told from noise either. In our one test, HSE06 put the emission of C in GaN 0.6 eV too low.", "No run was made at a charge of 0, so a deeper state there isn't ruled out. No run was made at a negative charge, since the search stops where PBEsol shows no level of the defect's own for more electrons, so such a state isn't ruled out.", "A shallow level's depth isn't the hybrid's own, since the model takes its mass and permittivity from the study in r²SCAN. HSE06 often makes so wide a gap too narrow, by a few tenths of an eV or, in the widest, by over 2 eV, so levels may lie further from one edge or both than is given, and one just inside the true gap may be missed."]}, "run_times": {"this_property": ["Our DFT code, r²SCAN single point (8 atoms, 54 k-points): 6 s on 4 vCPUs (AMD EPYC).", "Our DFT code, HSE06 single point (8 atoms, 54 k-points): 10 s on 16 vCPUs (AMD EPYC).", "Our DFT code, r²SCAN single point with band energies (8 atoms, 108 k-points, bands at 4 k-points): 5 s on 4 vCPUs (AMD EPYC).", "Our DFT code, r²SCAN DFPT Γ-point phonons, permittivity and Born charges with their ground state (8 atoms, 5×5×5 k-mesh, 5×5×5 k-mesh for the density and further k-points of its own for the field's response): 13 s on 16 vCPUs (AMD EPYC).", "pydefect, finite-size charge corrections, 24 runs: 2 to 3 s each on 4 vCPUs, summing to 53 s.", "Its runs, timed or not, include those on the perfect crystal, and the semilocal search for the defect's structures."]}}